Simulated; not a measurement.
{"step": "Al(acac)(CH3)* → Al(CH3)* + acac*", "abbreviations": {"acac": "acetylacetonate, C5H7O2"}, "face": "Pt(111)", "about": "Part of a network of reactions for the thermal atomic layer deposition of Pt on itself. The slab was cut from the crystal at rev-vdW-DF2's lattice (a = 3.954 Å), and is 6.8 Å thick, with its lowest 50% of atoms held. In rev-vdW-DF2's tests of this slab with Cl, CO and an adatom, a finer k-mesh than the energies' moved an energy of adsorption by up to 0.02 eV (1.5%), a wider cell (where the site was the same) by 0.03 eV (1.7%), and more held layers by 0.04 eV (2.7%), where the percentages are of those energies' mean size.", "method": "Plane-wave PAW DFT in our DFT code. rev-vdW-DF2 made the structures and vibrations, from starts that learned potentials proposed, and r²SCAN+rVV10, optB88-vdW and RPBE are single points on those structures. optB88-vdW is close kin to rev-vdW-DF2, so their agreement shows little, and RPBE has no dispersion, so it binds large fragments too weakly. A star marks what is adsorbed. Each fragment is alone in its cell on a clean face, where a film that grows is crowded and rough. Energies are electronic, with no zero-point energy unless they say so. The slab is Pt76, with its lowest 38 atoms held, in a cell of 1.29 nm² by 25 Å, with a dipole correction. Its k-mesh is 2×2 shifted for structures and 3×3 shifted for energies, which are extrapolated from a Gaussian smearing of 0.2 eV. Each energy had a search for lower electronic states. rev-vdW-DF2's also tested for a magnet, and the other methods have spin only where it found one. Wavenumbers are with the slab held still, so by the reduced mass the stretch of a bond to one of its atoms is too low, by up to about half where that atom is much the lighter. Reactants and products are each at their lowest found, and apart, from runs that aren't among those timed here. Atoms count as bonded within 1.22 times the sum of their covalent radii plus 0.1 Å, and hollows of different stacking aren't told apart.", "search": "The learned potential PET-MAD began 32 scans, and refined the lowest, which it also tried at 24 other places. Another learned potential climbed from 32 copies of the lowest tops. DFT tried 3 of the lowest paths, and a lower one may exist. Moves between sites and conformers are taken to be faster than the step. One calculator jumped between all these structures, which is the likely cause of any warning on its trajectory's energy.", "known_errors": ["Against 15 barriers of small molecules on Ru, Rh, Ir and NiAl, derived from measurements (three are those of functionals that match molecular beams, one of them RPBE), the mean absolute error was 0.41 eV (46% of the mean size) in rev-vdW-DF2, 0.50 (55%) in r²SCAN+rVV10, 0.35 (39%) in optB88-vdW and 0.16 (18%) in RPBE. On average rev-vdW-DF2 put the 7 from the gas 0.56 eV (77%) too low, the 5 splittings on the surface 0.29 eV (31%) too low and the 3 recombinations 0.28 eV (22%) too high. In rev-vdW-DF2, 29 differences between them of over 0.2 eV (0.87 on average) were 58% off, and 86% had the right sign. So rev-vdW-DF2 missed our pass mark (0.2 eV and 25%, with differences under 50% off and 85% right in sign). RPBE met it. Trends between faces are barely tested. No measured case had a halogen, a precursor or a large ligand, or was on Mo or a silicide.", "In all 26 whole reactions that were checked against tabulated enthalpies (of metal halides, carbonyls and RuO₄), all four methods put the way from the gaseous precursor to the film too far uphill, by a mean 1.6 to 1.9 eV a molecule (47% to 57% of the mean size). Their spread doesn't show this error, and how it's shared among the steps is unknown.", "A random 162 steps were searched again on PET-MAD alone, about three times as hard and from another seed. In rev-vdW-DF2 its top was over 0.1 eV lower (about 14% of a typical barrier) in 24, and that much higher in 11. Only 10 of the lower ones were converged saddles that lead to the products, and those were at most 0.5 eV lower.", "As a test of the program alone, VASP made r²SCAN+rVV10 single points on the same structures for 1099 steps of smaller fragments without spin. Its barriers differed from our DFT code's by a mean 0.004 eV (0.6% of their mean size), and by at most 0.03."], "outcome": "The top is a saddle that was converged on DFT's forces, with a negative curvature along its mode. DFT relaxations from its two sides gave the structures before and after it. Those could stop at 0.05 eV/Å, so either may be a shelf and no true minimum. It's the highest point of a path of several stages, not all of which DFT followed.", "top_above_the_reactants_eV": {"rev-vdW-DF2": 1.47, "r²SCAN+rVV10": 1.51, "optB88-vdW": 1.51, "RPBE": 1.72, "range": "0.25 eV, 16% of their mean size (0.04 eV without RPBE)"}, "reaction_energy_eV": {"rev-vdW-DF2": 1.23, "r²SCAN+rVV10": 1.21, "optB88-vdW": 1.37, "RPBE": 1.55, "range": "0.34 eV, 25% of their mean size (0.16 eV without RPBE)", "signs": "agree"}, "rates": {"about": "By transition-state theory, at kT/h over the highest in free energy of the top and the two sides, with no tunnelling, diffusion or count of equivalent paths. Where two fragments meet, a constant is per site, and is to be multiplied by both coverages. The adsorbate's atoms vibrate harmonically on a rigid slab, with imaginary modes and those under 50 cm⁻¹ raised to that, which understates the entropy of what is loosely bound.", "°C": [200, 300, 400], "forward": {"rev-vdW-DF2_zero_point_change_to_the_top_eV": -0.08, "rev-vdW-DF2_prefactor_over_the_top_at_300_°C_per_s": "1.9e+13", "log10_rate_constant_per_s": {"rev-vdW-DF2": [-1.6, 1.1, 2.9], "r²SCAN+rVV10": [-2.0, 0.7, 2.7], "optB88-vdW": [-2.0, 0.7, 2.7], "RPBE": [-4.2, -1.1, 1.1], "range": [2.6, 2.2, 1.8], "range_without_RPBE": [0.4, 0.4, 0.2]}}, "backward": {"rev-vdW-DF2_zero_point_change_to_the_top_eV": -0.01, "rev-vdW-DF2_prefactor_over_the_top_at_300_°C_per_s": "2.8e+13", "log10_rate_constant_per_s": {"rev-vdW-DF2": [11.0, 11.5, 11.8], "r²SCAN+rVV10": [10.4, 10.9, 11.3], "optB88-vdW": [12.0, 12.3, 12.5], "RPBE": [11.8, 12.1, 12.3], "range": [1.6, 1.4, 1.2], "range_without_RPBE": [1.6, 1.4, 1.2]}}}, "in_rev-vdW-DF2": {"apart": {"Al(acac)(CH3)*": "Al to 3 Pt; C to 1 Pt", "Al(CH3)*": "Al to 3 Pt", "acac*": "O to 1 Pt (×2); C to 1 Pt (×2)"}, "along_the_path": {"before": {"eV_against_the_top_on_the_structures_mesh": -0.5, "parting_Al1–O19_Å": 1.86, "bonded": "Al to 3 Pt; O to 1 Pt; C to 1 Pt"}, "top": {"eV_against_the_top_on_the_structures_mesh": 0.0, "parting_Al1–O19_Å": 2.65, "bonded": "Al to 3 Pt; O to 1 Pt (×2); C to 1 Pt"}, "after": {"eV_against_the_top_on_the_structures_mesh": -0.07, "parting_Al1–O19_Å": 3.31, "bonded": "Al to 3 Pt; O to 1 Pt (×2); C to 1 Pt"}}, "at_the_top": {"bonds_to_the_slab_Å": {"Al1–Pt(s)": [2.41, 2.41, 2.81], "O11–Pt(s)": [2.2], "C12–Pt(s)": [2.14], "O19–Pt(s)": [2.33]}, "own_bonds_Å": {"Al1–C2": 1.95, "C6–C10": 1.5, "C10–O11": 1.25, "C10–C12": 1.49, "C12–C14": 1.49, "C14–C15": 1.5, "C14–O19": 1.26}, "bader_charge_e": 1.15, "bader_charges_e": {"Al1": 2.1, "C2": -0.71, "C6": 0.0, "C10": 0.87, "O11": -1.06, "C12": -0.08, "C14": 0.84, "C15": 0.0, "O19": -1.13}, "work_function_eV": {"clean": 5.95, "with_it": 4.61}, "d_band_centre_of_the_bonded_atoms_when_clean_eV": -2.18, "largest_move_of_a_slab_atom_Å": 0.13, "wavenumbers_cm-1": "114i 39 59 75 84 90 93 105 107 124 152 181 195 203 220 261 266 370 442 472 537 587 640 642 650 659 823 870 945 966 977 996 1021 1141 1153 1168 1299 1328 1333 1390 1395 1395 1400 1412 1420 1471 1528 2917 2933 2938 2987 2997 3007 3019 3026 3043 3056", "structure_Å": "Al1 0.00 0.00 1.93; C2 -0.20 0.24 3.86; H3 0.60 0.88 4.25; H4 -1.17 0.71 4.08; H5 -0.16 -0.74 4.37; C6 4.02 -5.28 3.67; H7 3.51 -6.23 3.87; H8 5.03 -5.47 3.29; H9 4.13 -4.69 4.60; C10 3.26 -4.49 2.64; O11 2.17 -4.94 2.22; C12 3.84 -3.18 2.24; H13 4.84 -3.05 2.68; C14 3.00 -1.98 2.54; C15 3.65 -0.86 3.31; H16 3.54 -1.08 4.38; H17 3.15 0.09 3.09; H18 4.72 -0.78 3.08; O19 1.77 -1.94 2.29; Pt(s) -1.07 -1.10 0.07; Pt(s) -1.30 1.70 0.11; Pt(s) 1.32 0.69 0.03; Pt(s) 1.86 -4.97 0.04; Pt(s) 4.14 -3.25 0.12; Pt(s) 1.51 -2.14 -0.01"}}, "run_times": ["a search for a fragment's poses with the learned potential PET-MAD (95 atoms): 1,155 s on 16 vCPUs (Intel Xeon).", "a search for a step's saddles with the learned potential PET-MAD (95 atoms): 2,683 s on 16 vCPUs (Intel Xeon).", "rev-vdW-DF2 search for a saddle and its ends in our DFT code, with the learned potential PET-MAD choosing the steps, 2 runs (95 atoms): 838 to 1,318 s each on 16 vCPUs (AMD EPYC).", "rev-vdW-DF2 relaxation of a slab in our DFT code (76 atoms): 85 s on 16 vCPUs (Intel Xeon).", "rev-vdW-DF2 single point on a slab in our DFT code, with a search for lower electronic states, 3 runs (76 to 95 atoms): 26 to 482 s each on 16 vCPUs (AMD EPYC).", "r²SCAN+rVV10 single point on a slab in our DFT code, with a search for lower electronic states, 2 runs (76 to 95 atoms): 201 to 344 s each on 16 vCPUs (AMD EPYC).", "optB88-vdW single point on a slab in our DFT code, with a search for lower electronic states, 2 runs (76 to 95 atoms): 86 to 106 s each on 16 vCPUs (AMD EPYC).", "RPBE single point on a slab in our DFT code, with a search for lower electronic states, 2 runs (76 to 95 atoms): 88 to 141 s each on 16 vCPUs (Intel Xeon).", "searches for saddles and their ends with a learned potential, and not DFT (95 atoms): 32 s on one shared H100.", "rev-vdW-DF2 force constants of an adsorbate by finite differences in our DFT code, 4 runs (95 atoms): 781 to 1,546 s each on 16 vCPUs (AMD EPYC, Intel Xeon)."]}